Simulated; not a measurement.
{"formula": "Mg2AsN3", "space_group": "Cmc2_1", "property": "point defect", "of": {"defect": "O on N's site", "site": ["N", "8b", 0.1494, 0.1884, 0.4138]}, "method": {"name": "HSE06 supercell at one k-point, with the atoms held where r²SCAN left them after a search in PBEsol, and corrected for its size", "program": "VASP 6.6.1, with our DFT code for the band gap and the permittivities, and pydefect 0.10.1 for the correction"}, "notes": ["Only the nearest neighbours are listed, so longer bonds may be left out.", "The remaining notes are on the crystal's structure and ground state.", "The gap in r²SCAN is typically 20 to 30% too narrow, by our tests."], "caution": "Some of these results are doubtful; see the notes after them.", "structure": {"cell": {"a": 9.93, "b": 5.745, "c": 5.036}, "sites": [["Mg", "8b", 0.1661, 0.163, 0], ["As", "4a", 0, 0.3334, 0.5005], ["N", "4a", 0, 0.3675, 0.8674], ["N", "8b", 0.1494, 0.1884, 0.4138]], "relaxed_in": "r²SCAN", "starting_structure": "a calculated one, made by putting other elements into a structure from the Materials Project or the Crystallography Open Database and relaxing it with the learned potential PET-OMat"}, "values": {"host_band_gap_eV": 4.1, "stable_charges": [1, -1], "transition_levels": [{"charges": "+1/-1", "above_valence_band_eV": 3.12, "below_conduction_band_eV": 0.98}]}, "ground_state": {"method": "r²SCAN", "program": "our DFT code", "energy_above_hull_meV_per_atom": 0, "magnetic_order": "none"}, "notes_on_the_results": {"notes": ["Charges from +1 to −1 were calculated, in a supercell of 72 atoms whose images lie 9.9 Å apart. There, at one mean-value k-point, away from Γ, VASP relaxed 13 defect structures with PBEsol, and then, with r²SCAN, the best at each charge that the defect held. A relaxation stops, often at its first step in the second functional, once it is predicted to gain under 4 meV more in the first or 8 meV in the second, and that gain is counted. One that runs out of steps may have up to 50 meV left. The size correction (after Kumagai and Oba) uses a static permittivity of 7.6 to 10.5 by axis. Of two sites it is on the one that is lowest at a charge of +1, by 0.82 eV in PBEsol. Its other charges were started only there, and on another site its levels may differ.", "VASP then ran HSE06 on three of the defect's structures and on the perfect cell, with the atoms held. Those are the states that were stable in r²SCAN or might become so, and the hybrid hasn't tested any other charge. The valence-band top is the perfect cell's highest level, moved by r²SCAN's step from its k-point to the true top, and the gap of 4.1 eV is HSE06's by our DFT code.", "As the Fermi level rises through the gap, the defect's charge goes from +1 to −1. (+1/−1) lies 3.12 eV above the valence-band top and 0.98 eV below the conduction-band bottom. It takes more than one electron at once (negative U), and there the charge 0 lies 0.23 eV higher.", "Counting from the valence-band top, the study from r²SCAN's energies, in the same gap, has (+1/−1) at 3.07 eV.", "At a charge of +1, it has 1 As at 1.82 Å and 3 Mg at 2.12 Å, where N had 1 As at 1.76 Å and 3 Mg at 2.07 to 2.10 Å. At a charge of −1, it has 3 Mg at 1.88 Å, where N had 1 As at 1.76 Å and 3 Mg at 2.07 to 2.10 Å (of which 1 As is now 2.65 Å away), and lies 0.9 Å off the site.", "HSE06 often makes so wide a gap too narrow, by a few tenths of an eV or, in the widest, by over 2 eV, so levels may lie further from one edge or both than is given, and one just inside the true gap may be missed."], "on_the_method": {"known_error": "Twenty donors' levels were 0.13 eV from measured ones on average, but the eight deeper than 0.1 eV were 0.3 off and the worst 1.2."}}, "run_times": {"this_property": ["Our DFT code, r²SCAN single point (12 atoms, 72 k-points): 6 s on 4 vCPUs (Intel Xeon 6975P-C).", "Our DFT code, HSE06 single point with band energies (12 atoms, 36 k-points, bands at 3 k-points): 38 s on 16 vCPUs (Intel Xeon).", "Our DFT code, r²SCAN single point with band energies (12 atoms, 126 k-points, bands at 4 k-points): 8 s on 4 vCPUs (AMD EPYC 9R14).", "Our DFT code, r²SCAN DFPT Γ-point phonons, permittivity and Born charges with their ground state (12 atoms, 72 k-points, further k-points of its own for the field's response): 28 s on 16 vCPUs (AMD EPYC).", "pydefect, finite-size charge corrections, 14 runs: 2 to 3 s each on 4 vCPUs, summing to 29 s.", "Its runs, timed or not, include those on the perfect crystal, and the semilocal search for the defect's structures."]}}